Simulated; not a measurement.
{"material": "amorphous SiO₂/largely crystalline HfO₂ with an oxide layer of 50% Po and 50% Th", "family": "dipole layers between amorphous silica and largely crystalline hafnia", "design": {"dopant": "Th", "codopant": "Po", "share": 50}, "added_cations_1e14_per_cm2": {"Po": 3.63, "Th": 3.63}, "method": "Learned potentials made this structure. NEP89 quenched the two films, and PET-MAD relaxed them, and then, with every mass set to 25 u, melted the middle of the stack at 5000 K, held it at 3200 K for 4.5 ps, cooled it to 1400 K in 9 ps and then to 100 K, and relaxed it. r²SCAN at 500 eV (PAW, Γ point, dipole correction) then relaxed it for up to 12 steps, towards 0.12 eV/Å. Atoms tagged 0 stayed where the potentials put them, and those tagged 2 moved as one body. The undoped stacks' and crystalline oxides' values were calculated beforehand in the DFT code, with the same PAW files. A threshold shift is the vacuum step of a blank, which is the same stack with a layer of HfO₂, less this stack's.", "check_against_measurements": "This method missed its check: for six elements, differences between mean shifts were 0.32 V off, where 0.25 was allowed and predicting no change gives 0.44. That supports a large change's direction, and not its size. The other quantities are unchecked. No measured shift was compared for Po. No measured shift was compared for Th.", "limits": "There is no silicon channel, gate metal or fixed charge, and the layer was put at the interface by hand. The potentials have no explicit long-range electrostatics. PET-MAD's energies favour large dipoles more than r²SCAN's do, so it probably exaggerates differences between layers. The slab's free faces can set its gap. The melt's height is fixed by an assumed volume for each oxide, which the added thickness mostly repeats.", "note": "This is one small glass. Its step scatters from glass to glass by 0.6 to 1.2 V, depending on the layer, so only the mean of many is a prediction. A state's shares are as the DFT code divides it among the atoms, and another division would give other shares.", "zero_of_the_shifts": "The blank only adds HfO₂ to HfO₂, which should shift nothing, yet its vacuum step lies 0.26 ± 0.05 V from that of the stack with no layer, for an unknown cause. So the zero of these shifts is unsure by about that much, and those from the blank were mostly more negative than the measured ones.", "threshold_shift_of_all_cells_V": {"mean": -0.834, "standard_error": 0.07, "cells": 127, "mean_from_the_stack_with_no_layer": -0.569}, "r2SCAN": {"vacuum_step_hafnia_less_silica_eV": -0.299, "slab_gap_eV": 2.977, "highest_filled_state_shares": {"Si": 0.0, "O": 0.96, "Hf": 0.04, "Th": 0.0, "Po": 0.0}, "lowest_empty_state_shares": {"Si": 0.01, "O": 0.5, "Hf": 0.05, "Th": 0.02, "Po": 0.43}, "threshold_shift_V": -1.301, "largest_force_left_eV_per_angstrom": 0.879, "dopants": {"Po": {"effective_coordination_number": 3.9, "oxygen_bond_angstrom": 2.082, "share_of_its_oxygens_on_Si": 0.07, "share_of_its_oxygens_on_Hf": 0.8}, "Th": {"effective_coordination_number": 5.3, "oxygen_bond_angstrom": 2.3, "share_of_its_oxygens_on_Si": 0.37, "share_of_its_oxygens_on_Hf": 0.53}}, "Si_O_Si_bridges": 43, "oxygens_on_one_Si": 10, "O_O_bonds": 0}, "structure_from_the_learned_potentials": {"cell_angstrom": [10.5, 10.5, 30.0], "elements": "Si Si Si Si O Si O O O O O O O O Si O Si O O O O Si Si O Si O Si Si O Si O Si O O Si O O Si Si O Si O O O Si O Si O O O O O O O O Si O O O Si O O O O O O Si O O O Si O O O O Hf Hf Hf O O Hf O Hf O Hf O O Hf O O Hf Hf O O Hf Hf O O Hf Hf O O O O Hf O O Hf O Hf O O Hf O O O O O O O Hf O O O O Hf Hf O O O O O Hf Hf O O O O O O O O Hf Hf O O O O Th O O O Th O Po O Po O O Th Po O O O Th O Po O", "tags": "101101010100101010011001100100000010100100011100110111110010110101011110122222222111122111122121111111221112212121212212111211212211122212122222111111111111111111111111", "positions_angstrom": [[4.892, 4.304, 16.253], [0.029, 0.477, 6.398], [5.453, 1.076, 11.268], [1.31, 1.115, 10.015], [0.359, 4.674, 5.758], [9.532, 2.641, 11.093], [9.82, 3.483, 7.78], [6.86, 2.751, 13.44], [0.684, 6.24, 7.968], [3.325, 6.17, 18.692], [0.181, 1.954, 5.746], [3.672, 9.9, 8.05], [9.859, 7.564, 10.192], [10.15, 7.222, 5.769], [4.697, 3.788, 9.72], [7.643, 7.976, 5.847], [10.266, 6.234, 9.306], [6.54, 6.491, 7.645], [8.519, 3.264, 5.478], [5.123, 0.096, 10.033], [2.131, 1.097, 11.368], [5.299, 6.483, 8.657], [2.772, 0.63, 7.448], [3.785, 0.03, 15.319], [8.346, 10.414, 11.461], [7.267, 3.893, 7.7], [9.726, 9.904, 8.918], [3.15, 5.25, 11.822], [4.418, 3.445, 8.149], [9.18, 8.419, 6.274], [9.658, 9.838, 5.598], [4.358, 3.107, 6.578], [4.987, 6.878, 5.566], [2.139, 1.494, 8.676], [0.318, 5.124, 11.984], [1.559, 10.446, 6.606], [3.951, 8.29, 12.963], [0.732, 6.16, 6.338], [6.57, 6.749, 6.057], [5.157, 7.975, 9.308], [3.713, 6.039, 6.229], [9.44, 8.628, 7.893], [3.912, 6.239, 7.833], [5.488, 2.612, 10.586], [4.278, 9.346, 9.456], [1.494, 8.843, 12.588], [8.556, 4.02, 8.655], [9.779, 0.637, 7.842], [4.572, 1.014, 12.63], [6.854, 0.401, 11.856], [2.232, 6.563, 5.836], [0.278, 2.356, 10.148], [5.53, 5.232, 9.713], [8.854, 9.009, 12.181], [8.362, 3.228, 10.085], [9.067, 7.441, 11.64], [7.074, 5.351, 5.407], [8.817, 5.601, 8.978], [9.227, 1.234, 11.857], [9.993, 3.36, 6.169], [0.496, 5.251, 10.374], [2.693, 6.692, 11.23], [3.708, 4.437, 5.881], [0.565, 10.152, 9.791], [3.584, 1.677, 6.49], [1.772, 4.8, 12.634], [7.146, 3.866, 6.075], [3.398, 4.162, 10.629], [3.107, 9.082, 10.525], [8.432, 10.116, 9.872], [2.776, 8.188, 11.84], [5.812, 2.971, 5.845], [8.783, 4.218, 20.305], [0.73, 6.685, 24.54], [7.733, 6.684, 24.533], [4.232, 0.066, 23.063], [5.982, 2.73, 24.163], [7.732, 0.068, 23.064], [5.982, 4.201, 22.771], [9.484, 6.729, 22.578], [9.481, 2.73, 24.17], [10.046, 2.899, 15.366], [1.504, 3.298, 15.742], [8.921, 2.005, 18.987], [9.412, 9.713, 19.716], [5.983, 6.728, 22.578], [9.483, 4.201, 22.779], [2.358, 4.718, 20.011], [5.504, 8.328, 19.899], [3.055, 0.256, 18.478], [7.168, 8.701, 16.653], [7.733, 5.316, 23.06], [7.728, 3.878, 24.591], [6.71, 5.267, 19.872], [0.732, 5.318, 23.066], [9.058, 4.577, 15.954], [0.911, 2.991, 20.232], [0.956, 5.255, 18.499], [9.828, 5.839, 19.578], [1.53, 1.309, 19.099], [0.595, 5.175, 15.734], [4.116, 5.157, 20.858], [2.479, 1.481, 22.581], [2.481, 9.454, 22.779], [9.642, 2.484, 20.762], [9.66, 7.789, 19.654], [7.852, 3.093, 16.726], [0.73, 0.068, 23.066], [5.984, 1.478, 22.58], [7.394, 3.798, 18.657], [2.478, 6.732, 22.582], [9.072, 8.251, 16.222], [4.232, 5.316, 23.062], [5.565, 4.578, 17.705], [4.234, 6.683, 24.536], [7.604, 0.184, 15.662], [9.481, 9.452, 22.774], [4.233, 3.875, 24.589], [8.178, 5.369, 14.424], [5.983, 9.45, 22.774], [5.362, 6.443, 19.172], [7.779, 10.383, 20.854], [8.789, 5.243, 17.856], [0.731, 1.435, 24.541], [1.13, 2.199, 17.348], [4.855, 7.102, 14.332], [2.482, 2.73, 24.166], [4.575, 0.46, 20.749], [7.73, 9.126, 24.591], [0.729, 9.128, 24.592], [3.793, 7.225, 15.911], [6.264, 2.138, 19.395], [6.131, 10.114, 19.623], [2.481, 7.98, 24.167], [4.233, 9.125, 24.59], [0.732, 3.878, 24.593], [0.763, 5.481, 20.975], [7.732, 1.435, 24.54], [0.13, 10.439, 18.23], [4.231, 1.433, 24.535], [2.482, 4.202, 22.777], [9.481, 1.481, 22.584], [5.982, 7.978, 24.163], [9.481, 7.979, 24.164], [7.699, 6.614, 11.72], [3.177, 4.559, 16.337], [4.49, 5.492, 12.72], [5.516, 5.233, 15.045], [5.912, 1.186, 14.664], [3.174, 2.83, 19.445], [9.761, 3.859, 12.189], [5.531, 9.983, 17.487], [9.329, 1.156, 16.762], [1.48, 8.411, 15.834], [4.799, 2.528, 20.743], [10.149, 6.519, 12.532], [3.586, 9.476, 17.031], [4.964, 2.752, 15.829], [7.897, 9.86, 18.329], [2.321, 0.405, 13.419], [2.071, 6.363, 16.949], [2.245, 2.372, 14.25], [0.153, 0.08, 14.771], [6.226, 8.354, 14.878], [6.885, 4.763, 12.84], [6.361, 7.224, 17.612], [10.37, 8.564, 14.673], [0.334, 0.448, 20.696]]}, "structure_after_r2SCAN": {"cell_angstrom": [10.5, 10.5, 30.0], "elements": "Si Si Si Si O Si O O O O O O O O Si O Si O O O O Si Si O Si O Si Si O Si O Si O O Si O O Si Si O Si O O O Si O Si O O O O O O O O Si O O O Si O O O O O O Si O O O Si O O O O Hf Hf Hf O O Hf O Hf O Hf O O Hf O O Hf Hf O O Hf Hf O O Hf Hf O O O O Hf O O Hf O Hf O O Hf O O O O O O O Hf O O O O Hf Hf O O O O O Hf Hf O O O O O O O O Hf Hf O O O O Th O O O Th O Po O Po O O Th Po O O O Th O Po O", "tags": "101101010100101010011001100100000010100100011100110111110010110101011110122222222111122111122121111111221112212121212212111211212211122212122222111111111111111111111111", "positions_angstrom": [[5.232, 4.636, 16.116], [0.029, 0.477, 6.398], [5.526, 1.087, 11.227], [1.317, 1.125, 10.018], [0.359, 4.674, 5.758], [9.557, 2.677, 11.091], [9.82, 3.483, 7.78], [7.017, 2.796, 13.242], [0.684, 6.24, 7.968], [3.631, 6.732, 18.514], [0.181, 1.954, 5.746], [3.672, 9.9, 8.05], [9.88, 7.597, 10.159], [10.15, 7.222, 5.769], [4.708, 3.786, 9.71], [7.643, 7.976, 5.847], [10.268, 6.248, 9.297], [6.54, 6.491, 7.645], [8.519, 3.264, 5.478], [5.149, 0.085, 10.028], [2.166, 1.083, 11.348], [5.299, 6.483, 8.657], [2.772, 0.63, 7.448], [3.95, 0.295, 15.33], [8.407, 10.441, 11.458], [7.267, 3.893, 7.7], [9.726, 9.904, 8.918], [3.217, 5.204, 11.835], [4.418, 3.445, 8.149], [9.18, 8.419, 6.274], [9.658, 9.838, 5.598], [4.358, 3.107, 6.578], [4.987, 6.878, 5.566], [2.139, 1.494, 8.676], [0.362, 5.168, 11.952], [1.559, 10.446, 6.606], [4.466, 8.252, 12.54], [0.732, 6.16, 6.338], [6.57, 6.749, 6.057], [5.188, 7.984, 9.286], [3.713, 6.039, 6.229], [9.44, 8.628, 7.893], [3.912, 6.239, 7.833], [5.536, 2.607, 10.526], [4.301, 9.345, 9.436], [1.955, 8.842, 12.788], [8.556, 4.02, 8.655], [9.779, 0.637, 7.842], [4.668, 1.072, 12.595], [6.912, 0.405, 11.835], [2.232, 6.563, 5.836], [0.311, 2.391, 10.156], [5.533, 5.234, 9.71], [8.968, 9.063, 12.184], [8.375, 3.216, 10.075], [9.122, 7.495, 11.626], [7.074, 5.351, 5.407], [8.817, 5.601, 8.978], [9.276, 1.266, 11.854], [9.993, 3.36, 6.169], [0.535, 5.283, 10.348], [2.798, 6.67, 11.271], [3.708, 4.437, 5.881], [0.554, 10.17, 9.8], [3.584, 1.677, 6.49], [1.796, 4.796, 12.62], [7.146, 3.866, 6.075], [3.397, 4.125, 10.609], [3.087, 9.05, 10.439], [8.438, 10.127, 9.871], [3.048, 8.177, 11.799], [5.812, 2.971, 5.845], [9.084, 4.641, 20.094], [1.193, 7.175, 24.226], [8.196, 7.175, 24.219], [4.696, 0.556, 22.749], [6.445, 3.221, 23.849], [8.196, 0.558, 22.75], [6.446, 4.691, 22.456], [9.948, 7.22, 22.264], [9.945, 3.22, 23.856], [10.45, 3.268, 15.087], [1.915, 3.699, 15.461], [9.317, 2.436, 18.715], [9.872, 10.144, 19.5], [6.447, 7.219, 22.264], [9.946, 4.692, 22.465], [2.74, 5.193, 19.705], [5.891, 8.895, 19.64], [3.353, 0.457, 18.333], [7.44, 9.174, 16.479], [8.196, 5.806, 22.746], [8.192, 4.368, 24.276], [7.412, 6.165, 19.339], [1.196, 5.808, 22.752], [9.439, 4.95, 15.662], [1.303, 3.456, 19.905], [1.282, 5.687, 18.233], [10.125, 6.289, 19.347], [1.96, 1.717, 18.823], [0.945, 5.619, 15.427], [4.634, 5.563, 20.495], [2.942, 1.972, 22.267], [2.944, 9.944, 22.465], [10.046, 2.942, 20.46], [10.114, 8.231, 19.412], [8.262, 3.522, 16.524], [1.194, 0.558, 22.752], [6.447, 1.968, 22.266], [7.774, 4.324, 18.375], [2.942, 7.222, 22.268], [9.053, 8.197, 15.798], [4.696, 5.807, 22.748], [5.921, 4.982, 17.555], [4.697, 7.173, 24.222], [7.981, 0.516, 15.53], [9.945, 9.943, 22.46], [4.696, 4.366, 24.275], [8.351, 5.517, 14.197], [6.446, 9.94, 22.46], [5.69, 7.002, 19.028], [8.254, 10.925, 20.577], [9.249, 5.659, 17.559], [1.195, 1.926, 24.227], [1.564, 2.591, 17.053], [5.25, 7.522, 14.218], [2.945, 3.22, 23.852], [4.98, 0.944, 20.477], [8.194, 9.617, 24.277], [1.192, 9.618, 24.277], [3.719, 7.791, 15.269], [6.665, 2.714, 19.231], [6.585, 10.666, 19.404], [2.944, 8.471, 23.853], [4.696, 9.615, 24.276], [1.196, 4.368, 24.279], [1.162, 5.943, 20.667], [8.196, 1.926, 24.226], [0.485, 10.904, 17.992], [4.695, 1.924, 24.221], [2.946, 4.693, 22.463], [9.945, 1.971, 22.27], [6.446, 8.469, 23.849], [9.944, 8.47, 23.85], [7.727, 6.729, 11.691], [3.564, 4.831, 16.156], [4.553, 5.361, 12.715], [5.8, 5.675, 14.961], [6.092, 1.312, 14.591], [3.593, 3.276, 19.146], [9.786, 3.919, 12.148], [5.915, 10.657, 17.318], [9.71, 1.586, 16.519], [1.338, 8.59, 16.34], [5.139, 3.007, 20.506], [10.24, 6.593, 12.485], [4.119, 9.706, 17.018], [5.449, 3.106, 15.676], [8.31, 10.152, 18.124], [2.496, 0.552, 13.433], [2.382, 6.742, 16.69], [2.681, 2.584, 14.134], [0.399, 0.111, 14.685], [6.246, 9.168, 14.762], [6.892, 4.826, 12.748], [6.077, 7.867, 17.179], [10.713, 8.622, 14.68], [0.811, 0.883, 20.438]]}, "run_times": ["melt and quench of 2 cells with the learned potential PET-MAD, 64 runs (168 atoms): 4,283 to 6,099 s each on 4 vCPUs (AMD EPYC).", "r²SCAN relaxation, 128 runs (168 atoms): 510 to 3,477 s each on 16 vCPUs (AMD EPYC, Intel Xeon).", "HSE06 single point, 4 runs (168 atoms): 760 to 1,526 s each on 16 vCPUs (AMD EPYC, Intel Xeon)."]}